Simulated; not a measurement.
{"formula": "AlVO4", "space_group": "C2/m", "property": "surface energy and band edges", "of": {"face": "(1 0 0)", "termination": "O, with V at 1.70 Å beneath it as cut"}, "method": {"name": "r²SCAN on a slab, with HSE06 for the band edges that are marked so", "program": "dft", "known_error": "In our tests on ten faces, ionisation energies were on average 0.4 eV off in HSE06 and 0.8 in r²SCAN, and up to 1.1 and 1.7 too low (MgO), and seven faces' affinities 0.3 and 0.4 eV off on average, and up to 0.9 and 1.2; the surface energy is untested."}, "notes": ["The band edges are the crystal's own, and leave out the face's states in the gap.", "The cut isn't flat, but goes round some atoms.", "The cut breaks 8.7 Al–O (1.86 Å) and 8.7 V–O (2.38 Å) bonds per nm², for the two new faces together.", "The slab is bare and stoichiometric. A learned potential (PET-OMat) chose its cut and starting positions, from which r²SCAN relaxed it, with its middle held. A reconstruction may have been missed.", "The remaining notes are on the crystal's structure and ground state.", "In our tests on thirteen oxides of pentavalent V, the gap in r²SCAN was from 13% narrower than the measured one to 30% wider, and more often wider."], "caution": "Some of these results are doubtful; see the notes after them.", "structure": {"cell": {"a": 11.665, "b": 3.601, "c": 6.372, "beta": 107.87}, "sites": [["Al", "4i", 0.2053, 0, 0.3179], ["V", "4i", 0.1012, 0, 0.7386], ["O", "4i", 0.0515, 0, 0.3465], ["O", "4i", 0.1405, 0, 0.0088], ["O", "4i", 0.2616, 0, 0.6476], ["O", "4i", 0.3667, 0, 0.3027]], "relaxed_in": "r²SCAN", "starting_structure": "a calculated one from the Alexandria database", "slab": {"atoms": 36, "thickness_A": 16.7, "surface_cell": {"a": 3.6, "b": 6.37, "gamma": 90.0}}}, "values": {"surface_energy_J_per_m2": 0.87, "ionisation_energy_eV": 9.69, "electron_affinity_eV": 6.97, "ionisation_energy_hse06_eV": 10.44, "electron_affinity_hse06_eV": 6.56, "gap_at_face_eV": 2.2, "filled_surface_states_above_valence_top_eV": 0.52, "tensile_surface_stress_averaged_over_directions_N_per_m": 0.0, "outer_atoms_move_out_from_slab_middle_A": {"O": -0.14}}, "ground_state": {"method": "r²SCAN", "program": "dft", "energy_above_hull_meV_per_atom": 11, "magnetic_order": "none"}, "notes_on_the_results": {"notes": ["The surface stress isn't converged with thickness: a thinner slab gives 0.3 N/m.", "The remaining notes are on the crystal's structure and ground state.", "The crystal lies 11 meV per atom above another structure of this formula, one from the Materials Project in space group P-1."]}, "run_times": {"this_property": ["The learned potential PET-OMat, first guess at the structure, which DFT may not use (12 atoms): 7 s on 4 vCPUs (AMD EPYC).", "The learned potential PET-OMat, screening and relaxations of candidate slabs, 3 runs (at most 128 atoms): from 53 s (1 face) to 6.0 min (14 faces) on 16 vCPUs (AMD EPYC), summing to 7.8 min.", "r²SCAN relaxation in a fixed cell, 6 runs (cell with vacuum): from 9 s (24 atoms, 15 k-points, 5 steps) to 36 s (108 atoms, 6 k-points, 8 steps) on 16 vCPUs, summing to 1.9 min.", "r²SCAN single point, 7 runs: from 8 s (12 atoms, 144 k-points) to 23 s (24 atoms, 24 k-points, cell with vacuum) on 4 vCPUs (AMD EPYC), summing to 90 s.", "r²SCAN single point, 5 runs (cell with vacuum): from 12 s (36 atoms, 36 k-points) to 29 s (108 atoms, 8 k-points) on 16 vCPUs (AMD EPYC), summing to 84 s.", "r²SCAN single point with band energies, 3 runs (cell with vacuum): from 21 s (36 atoms, 24 k-points, bands at 26 k-points) to 57 s (108 atoms, 8 k-points, bands at 17 k-points) on 16 vCPUs (AMD EPYC), summing to 1.7 min.", "r²SCAN single point with band energies, 2 runs (12 atoms, bands at 1 k-point): 8 s (80 k-points) and 8 s (72 k-points) on 4 vCPUs (AMD EPYC).", "HSE06 single point with band energies (12 atoms, 80 k-points, bands at 8 k-points): 16 s on 16 vCPUs (AMD EPYC).", "HSE06 single point, 3 runs (cell with vacuum): from 19 s (24 atoms, 8 k-points) to 71 s (72 atoms, 4 k-points) on 16 vCPUs (AMD EPYC), summing to 1.8 min.", "Together these used 4.1 vCPU-hours.", "These runs were for 3 cuts of its faces together."]}}